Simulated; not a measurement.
{"fragment": "Al(CH3)Br", "formula": "AlCH3Br", "face": "Al₃Sc(111)", "about": "Part of a network of reactions for the thermal atomic layer deposition of Al3Sc on itself. The slab was cut from the crystal at rev-vdW-DF2's lattice (a = 4.094 Å), and is 7.3 Å thick, with its lowest 50% of atoms held and Al and Sc outermost. In rev-vdW-DF2 it had the lowest surface energy of 9 endings of 5 low-index faces that aren't polar, each in its smallest cell, at chemical potentials midway between those of the film's equilibria with its two neighbouring solids. In rev-vdW-DF2's tests of this slab with Cl, CO and an adatom, a finer k-mesh than the energies' moved an energy of adsorption by up to 0.03 eV (2.3%), a wider cell (where the site was the same) by 0.04 eV (2.8%), and more held layers by 0.11 eV (7.6%), where the percentages are of those energies' mean size.", "method": "Plane-wave PAW DFT. rev-vdW-DF2 made the structures and vibrations, from starts that learned potentials proposed, and r²SCAN+rVV10, optB88-vdW and RPBE are single points on those structures. optB88-vdW is close kin to rev-vdW-DF2, so their agreement shows little, and RPBE has no dispersion, so it binds large fragments too weakly. A star marks what is adsorbed. Each fragment is alone in its cell on a clean face, where a film that grows is crowded and rough. Energies are electronic, with no zero-point energy unless they say so. The slab is Al48Sc16, with its lowest 32 atoms held, in a cell of 1.16 nm² by 25 Å, with a dipole correction. Its k-mesh is 2×2 shifted for structures and 3×3 shifted for energies, which are extrapolated from a Gaussian smearing of 0.2 eV. Each energy had a search for lower electronic states. rev-vdW-DF2's also tested for a magnet, and the other methods have spin only where it found one. Free molecules and solids were relaxed in rev-vdW-DF2 too, in cells and meshes of their own, and each method has one cutoff for them and the slab. Atoms count as bonded within 1.22 times the sum of their covalent radii plus 0.1 Å, and hollows of different stacking aren't told apart. Wavenumbers are with the slab held still, so by the reduced mass the stretch of a bond to one of its atoms is too low, by up to about half where that atom is much the lighter.", "search": "The learned potential PET-MAD relaxed 112 starts, which were made by docking it at random sites. It then tried 64 changes to the lowest. Another learned potential relaxed 144 more starts. DFT relaxed 5 of the proposed structures.", "known_errors": ["Against 9 binding energies of H, O and small molecules on Ru, Rh and Ir, derived from measurements, the mean absolute error was 0.33 eV (29% of the mean size) in rev-vdW-DF2, 0.49 (43%) in r²SCAN+rVV10, 0.33 (29%) in optB88-vdW and 0.29 (25%) in RPBE. In rev-vdW-DF2, all of them were too strong. RPBE's error is mostly that of NH₃ and two alkanes, which it binds too weakly or not at all. In rev-vdW-DF2, 7 differences between them of over 0.2 eV (0.61 on average) were 25% off, and 100% had the right sign. So rev-vdW-DF2 missed our pass mark (0.2 eV and 25%, with differences under 50% off and 85% right in sign). Trends between faces are barely tested. No measured case had a halogen, a precursor or a large ligand, or was on Mo or a compound.", "In all 26 whole reactions that were checked against tabulated enthalpies (of metal halides, carbonyls and RuO₄), all four methods put the way from the gaseous precursor to the film too far uphill, by a mean 1.6 to 1.9 eV a molecule (47% to 57% of the mean size). Their spread doesn't show this error, and how it's shared among the steps is unknown.", "A random 75 early fragments were searched again, about three times as hard and from another seed. In rev-vdW-DF2 that found a state over 0.1 eV lower (3% of a mean formation energy) in 6 of them, by at most 0.8 eV. The larger ones among them had had about 50 to 65 starts on PET-MAD, where later ones have 112."], "first_starts_that_became_something_else_on_PET-MAD": {"Al(CH3)* + Br*": 14, "AlBr* + CH3*": 3, "Al* + CH3* + Br*": 2}, "formation_energy_eV": {"reaction": "Al(solid) + HBr(g) + CH4(g) → Al(CH3)Br* + H2(g)", "rev-vdW-DF2": -1.75, "r²SCAN+rVV10": -1.81, "optB88-vdW": -1.94, "RPBE": -1.15, "range": "0.79 eV, 48% of their mean size (0.19 eV without RPBE)", "signs": "agree"}, "in_rev-vdW-DF2": {"bonded": "Al to 2 Al and 1 Sc; Br to 1 Sc", "bonds_to_the_slab_Å": {"Al1–Al(s)": [2.67, 2.67], "Al1–Sc(s)": [3.0], "Br2–Sc(s)": [2.76]}, "own_bonds_Å": {"Al1–Br2": 2.46, "Al1–C3": 1.96, "C3–H4": 1.1, "C3–H5": 1.1, "C3–H6": 1.1}, "bader_charge_e": -0.35, "bader_charges_e": {"Al1": 1.11, "Br2": -0.77, "C3": -0.72, "H4": 0.01, "H5": 0.01, "H6": 0.0}, "work_function_eV": {"clean": 4.43, "with_it": 4.47}, "d_band_centre_of_the_bonded_atoms_when_clean_eV": 1.95, "largest_move_of_a_slab_atom_Å": 0.21, "wavenumbers_cm-1": "35 48 62 93 111 117 145 194 256 620 628 664 1160 1391 1395 2931 3012 3022", "poses_and_their_eV_above_it_on_the_structures_mesh": [["Al to 2 Al and 1 Sc; Br to 1 Sc", 0.0], ["Al to 2 Al and 1 Sc; Br to 1 Sc", 0.02], ["Al to 2 Al and 1 Sc", 0.34]], "structure_Å": "Al1 0.00 0.00 2.05; Br2 2.04 -1.17 2.77; C3 -0.97 0.54 3.67; H4 -0.34 1.21 4.28; H5 -1.22 -0.34 4.27; H6 -1.90 1.07 3.42; Sc(s) 1.91 -1.10 0.01; Al(s) -1.02 -1.20 -0.10; Al(s) 0.53 1.49 -0.10"}, "run_times": ["a search for a fragment's poses with the learned potential PET-MAD (70 atoms): 470 s on 16 vCPUs (AMD EPYC).", "relaxations with a learned potential, and not DFT (70 atoms): 25 s on one shared H100.", "rev-vdW-DF2 relaxation of a slab, 6 runs (64 to 70 atoms): 17 to 194 s each on 16 vCPUs (AMD EPYC).", "rev-vdW-DF2 single point on a slab, with a search for lower electronic states, 3 runs (64 to 70 atoms): 14 to 154 s each on 16 vCPUs (AMD EPYC).", "r²SCAN+rVV10 single point on a slab, with a search for lower electronic states, 2 runs (64 to 70 atoms): 59 to 90 s each on 16 vCPUs (AMD EPYC).", "optB88-vdW single point on a slab, with a search for lower electronic states, 2 runs (64 to 70 atoms): 23 to 25 s each on 16 vCPUs (AMD EPYC).", "RPBE single point on a slab, with a search for lower electronic states, 2 runs (64 to 70 atoms): 12 to 33 s each on 16 vCPUs (AMD EPYC).", "rev-vdW-DF2 force constants of an adsorbate by finite differences in the DFT code (70 atoms): 445 s on 16 vCPUs (AMD EPYC)."]}